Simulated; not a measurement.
{"property": "adsorption energy", "adsorbate": "BEt3", "adsorbate_name": "triethylborane", "adsorbate_formula": "C6H15B", "surface": "α-cristobalite SiO₂(101) with 4.9 single silanols per nm²", "series": ["Adsorption of compounds of B on α-cristobalite SiO₂(101) with 4.9 single silanols per nm², changing the ligands", "Adsorption of the compounds MEt3 on α-cristobalite SiO₂(101) with 4.9 single silanols per nm², changing the central atom M", "Adsorption of BEt3 on the metals, nitrides and oxides that meet in selective deposition, changing the surface"], "definition": "The energy of the slab with one adsorbate, less those of the relaxed clean slab and the free adsorbate, so that a negative one means binding. It has no zero-point, thermal or spin–orbit term.", "method": "Plane-wave PAW DFT, with a dipole correction and Gaussian smearing of 0.01 eV, extrapolated to none. r²SCAN+rVV10 relaxed the slabs at a cutoff of 570 eV with the Γ point. rev-vdW-DF2, RPBE-D3, HSE06-D3 and ωB97M-V are self-consistent single points on those structures, at 510 eV (570 for ωB97M-V). D3 is the dftd3 library's, with zero damping for RPBE and Becke–Johnson damping for HSE06. The free adsorbate is in a box, at Γ, relaxed from a conformer that the learned potential OrbMol chose. The DFT code's cutoffs are the middle of a smooth edge, and its single points have its search for lower electronic states. The slab's runs have no spin, and that with the adsorbate was tested for a magnetic state.", "slab": "The slab was cut from the bulk crystal, with two sheets of tetrahedra. Its lowest layers are held at the bulk's places, and their cut bonds are capped with H. Its top was annealed with the learned potential PET-MAD-S 1.6, and r²SCAN+rVV10 then chose among several forms. Its cell has 64 O, 32 Si and 16 H, and one adsorbate on one side, which is 0.61 per nm².", "search": "The learned potential PET-MAD with D3 and another learned potential proposed poses from 240 starts and 48 further moves. DFT took a few steps in 10 trials, and went on to relax 4. The search was for the whole molecule, and didn't look for its reactions, whose products may lie much lower. Starts were put in contact, so a barrier may lie between the gas and a structure here.", "known_errors": "Against 14 measured energies of small molecules on hydroxylated silica, r²SCAN+rVV10 failed our check. It missed them by 0.51 eV on average (95% of their mean), mostly binding too strongly, and changes between like cases by 0.30 eV (326%). The other methods' errors in the energies were 83% in rev-vdW-DF2, 78% in RPBE-D3, 101% in HSE06-D3 and 93% in ωB97M-V. All but one of those cases set a powder against the best site of a small patch of glass, which has deep hollows and strained Si. They leave out additions across a Si–O bond, by a rule made after the first results. On quartz, the one crystal, r²SCAN+rVV10's error was 5%. None of those adsorbates had B. In 76 adsorptions of molecules on silicon and, less often, its oxide and nitride, mostly weak ones, the mean differences from our values corrected to CCSD(T) were 8% (0.05 eV) for r²SCAN+rVV10, 10% for rev-vdW-DF2, 12% for ωB97M-V, 15% for RPBE-D3 and 17% for HSE06-D3. In 70 random cases, two searches that were at least as thorough as this one differed by over 0.05 eV in five (by up to 1.2 eV, or about 50%), and in a sixth only one of them found a minimum with the molecule whole. So a lower structure is missed in a few per cent or more. In 25 cases, 1.3 to 2 times the area moved the energy by 0.02 eV on average (1%), and 0.19 at most. In 27 cases on nine crystalline faces, a slab half as thick again moved it by 0.01 eV on average (1%) and 0.08 at most, but on rutile TiO₂(110) the thickness moved it by up to 0.3 eV (12%).", "notes": ["Relaxed again without the slab, the molecule ended 0.04 eV below its first form in r²SCAN+rVV10, and the energies count from that lower one, which needn't be the lower in the other functionals."], "adsorption_energy_eV": {"r²SCAN+rVV10": -0.55, "rev-vdW-DF2": -0.46, "RPBE-D3": -0.45, "HSE06-D3": -0.56, "ωB97M-V": -0.59}, "agreement": "The 5 functionals agree on the sign. They span 0.14 eV, or 25% of r²SCAN+rVV10's value.", "log10_of_the_desorption_rate_per_s": {"about": "Only an estimate, which takes the binding energy for the barrier. Its prefactor of 1e16 per second is assumed, and could be off by two or three powers of ten. Each 0.1 eV of error in the energy is about another, and r²SCAN+rVV10 mostly binds too strongly, so the true rate is probably higher, and may lie outside the range. A reaction may come first.", "150 °C": {"r²SCAN+rVV10": 9, "range_over_the_functionals": [9, 11]}, "300 °C": {"r²SCAN+rVV10": 11, "range_over_the_functionals": [11, 12]}}, "in_r²SCAN+rVV10": {"geometry": {"about": "A bond here is a distance within 0.4 Å of the sum of two covalent radii, or 0.3 Å with H.", "binding": "No atom of it is within bonding distance of the surface, and it has no ordinary hydrogen bond.", "pair_that_comes_nearest_to_a_bond_ang": {"adsorbate B to surface O": 2.23}, "height_of_its_lowest_C_over_the_outermost_O_ang": 1.4, "its_most_changed_bonds_free_and_adsorbed_ang": {"B–C": [[1.571, 1.593], [1.571, 1.585], [1.571, 1.58]]}, "largest_move_in_the_slab_but_for_H_ang": {"O": 0.27}, "shortest_distance_to_its_periodic_images_ang": 6.76}, "parts_of_the_energy_eV": {"straining_the_slab": 0.08, "straining_the_adsorbate": 0.14, "joining_the_two_in_those_shapes": -0.77}, "rVV10's_term_within_the_whole_eV": -0.37, "bader_charges_e": {"net_on_the_adsorbate's_atoms": -0.01}, "dipole_of_the_free_adsorbate_debye": 0.0, "shift_of_the_vacuum_level_on_adsorption_eV": -0.08, "other_relaxed_structures": [{"binding": "Its B is bonded to 1 O of the surface.", "closest_bonds": ["adsorbate B (which had bonds to 3 C) to surface O (which had bonds to 1 H and 1 Si), 1.90 Å"], "energy_from_the_same_zero_eV": -0.53}], "structure": {"about": "In Å, from the slab's nearest atom, with z along the outward normal.", "cell_ang": [[12.857, 0.0, 0.0], [-2.052, 12.692, 0.0], [0.0, 0.0, 29.0]], "adsorbate": ["B 3.19 1.32 1.66", "C 2.52 3.82 0.99", "C 2.07 2.43 1.44", "H 1.70 4.54 0.93", "H 3.27 4.23 1.67", "H 2.99 3.79 0.00", "H 1.53 2.52 2.39", "H 1.32 2.01 0.74", "C 1.40 -0.65 1.89", "C 2.77 -0.08 2.26", "H 1.14 -1.53 2.48", "H 1.40 -0.98 0.84", "H 0.60 0.08 2.04", "H 3.54 -0.84 2.07", "H 2.81 0.07 3.35", "C 5.78 0.70 1.69", "C 4.70 1.78 1.75", "H 5.71 0.13 0.75", "H 6.79 1.12 1.74", "H 5.69 -0.02 2.50", "H 4.91 2.54 0.99", "H 4.79 2.32 2.71"], "nearest_atoms_of_the_slab": ["H 0.00 0.00 0.00", "H -0.05 3.31 0.03", "O 3.28 0.58 -0.44", "H 3.35 -0.39 -0.45", "O -0.36 0.48 -0.75", "O -0.67 3.94 -0.36", "O 4.69 2.39 -1.76", "O 2.10 2.21 -2.16", "O 0.95 5.61 -1.73", "O 6.75 -2.52 -0.42", "Si 3.44 1.37 -1.86", "O 5.80 -0.93 -2.19", "O 3.55 -2.62 -0.77", "O 3.48 5.77 -2.43", "H 4.45 -2.67 -0.41", "O 0.41 -1.60 -2.24", "Si -0.31 4.60 -1.80", "Si 7.11 -1.79 -1.83", "Si -0.46 -0.24 -2.20", "O 8.39 -0.80 -1.75", "O 5.85 4.75 -2.30", "Si 5.03 6.13 -2.20", "Si 5.74 3.18 -2.69", "Si 2.01 6.38 -2.68", "O 5.26 6.83 -0.74"]}}, "orbital_levels_from_the_vacuum_eV": {"about": "A thin slab's edges differ from a thick crystal's, and may be those of either face. An empty level within 1.2 eV of the vacuum is left out.", "r²SCAN+rVV10": {"clean_slab_over_the_whole_zone": {"highest_filled": -8.31, "lowest_empty": -1.59}, "free_adsorbate": {"highest_filled": -6.8}, "with_the_adsorbate_on_the_mesh": {"highest_filled": -6.63, "lowest_empty": -1.47, "shares_of_those_on_the_adsorbate": [0.99, 0.07]}}, "HSE06": {"clean_slab_over_the_whole_zone": {"highest_filled": -9.17, "lowest_empty": -1.4}, "free_adsorbate": {"highest_filled": -7.51}, "with_the_adsorbate_on_the_mesh": {"highest_filled": -7.3, "lowest_empty": -1.26, "shares_of_those_on_the_adsorbate": [0.99, 0.12]}}}, "runs_below": "They are those on the slab with its adsorbate, and any that ran out of memory. The references' had like inputs, and are left out with their warnings. The first steps were stopped after six on purpose, which the DFT code can call a failure.", "run_times": ["relaxations with a learned potential, and not DFT (134 atoms): 37 s on one shared H100.", "search for poses with the learned potential PET-MAD-S 1.6.0 and D3 (134 atoms): 1,159 s on 16 vCPUs (Intel Xeon).", "r²SCAN+rVV10 first steps from several poses in the DFT code, 3 runs (134 atoms): 190 to 370 s each on 8 vCPUs (AMD EPYC).", "r²SCAN+rVV10 relaxation, 4 runs (134 atoms): 39 to 339 s each on 8 vCPUs (AMD EPYC).", "r²SCAN+rVV10 single point, 3 runs (134 atoms): 154 to 253 s each on 8 vCPUs (AMD EPYC).", "rev-vdW-DF2 and RPBE single points (134 atoms): 71 s on 8 vCPUs (AMD EPYC).", "HSE06 single point (134 atoms): 13 s on one H200.", "ωB97M-V single point (134 atoms): 21 s on one H200."]}